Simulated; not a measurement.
{"series": "A radical breaks one of a surface atom's bonds (the etchant: X; the surface: Si₀.₅Ge₀.₅(100)-(2×1), with one X on each dimer atom; the site: atom 49, (*Ge)(*GeX)(*Si)SiX; the bond: to *Ge (a back bond); the atom's end groups: X; the atom's bonds to the solid: 3; the atom that the radical attacks: the reacting one)", "what_changes": "the halogen X", "about": "These values are gathered from the members' own records, and the series may have further members that aren't given here. A pair of members is compared in the methods that have both. The methods disagree on it if two put it in opposite orders, each by more than any stated margin, and it's otherwise too close to tell if one is within that margin. Signs are counted likewise. A percentage is null where the mean size is within the margin. Agreement between methods doesn't show that they're right.", "quantities": [{"quantity": "the reaction energy, in eV", "methods_and_checks": ["Plane-wave PAW DFT on slabs in the DFT code, with no zero-point terms. A learned potential proposed the structures, r²SCAN+rVV10 converged them, and any other method is a single point on those. For five abstractions of H from silanes and germane by H or Br atoms in the gas, whose measured activation energies are 0.03 to 0.22 eV, r²SCAN+rVV10 and HSE06-D3(BJ) gave no barrier, and CCSD(T) on r²SCAN+rVV10's paths was 67% too low, so all missed our mark. The highest step of one atom's removal didn't predict the measured activation energies of eight whole etches of Si and SiO₂, and missed our mark. Three of those, all by halogens or their atoms, had a stage for which no path to a stable product was found, and the other five were off by 0.8 eV on average (about 80%). RPBE has no dispersion term, so can put a state that dispersion binds, as it does a large adsorbed molecule, far too high. The methods' agreement is therefore also counted without it. A value “on a cluster” is a hybrid's on the slab, corrected to the named method on a cluster that is cut from it, and so isn't independent of that hybrid's."], "members": [{"member": "F", "note": "Its own record lists a doubt.", "r²SCAN+rVV10": -3.85, "HSE06-D3(BJ)": -3.56, "rev-vdW-DF2": -4.03, "RPBE": -3.49, "ωB97M-V on a cluster": -3.74}, {"member": "Cl", "note": "Its own record lists a doubt.", "r²SCAN+rVV10": -1.62, "HSE06-D3(BJ)": -1.5, "RPBE": -0.94, "ωB97M-V on a cluster": -1.52}]}]}